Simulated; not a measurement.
{"formula": "Ga3AlAs4", "space_group": "P-43m", "property": "point defect", "of": {"defect": "Mg on Al's site"}, "method": {"name": "HSE06 supercell at one k-point, with the atoms relaxed from where r²SCAN left them after a search in PBEsol, and corrected for its size, with r²SCAN's changes of energy in a larger supercell of 96 atoms", "program": "VASP 6.6.1, with our DFT code for the band gap and the permittivities, and pydefect 0.10.1 for the correction", "known_error": "Only two deep acceptors' levels were checked, which were 0.06 and 0.13 eV deeper than measured; those tests had no larger supercell and no relaxation in the hybrid."}, "notes": ["Charges from +1 to −1 were calculated, in a supercell of 48 atoms whose images lie 9.8 Å apart. There, at one mean-value k-point, away from Γ, VASP relaxed six defect structures with PBEsol, and then, with r²SCAN, the best at each charge that the defect held. A relaxation stops, often at its first step in the second functional, once it is predicted to gain under 4 meV more in the first or 8 meV in the second, and that gain is counted. One that runs out of steps may have up to 50 meV left. The size correction (after Kumagai and Oba) uses a static permittivity of 12.6.", "Only the nearest neighbours are listed, so longer bonds may be left out.", "A shallow level's depth isn't the hybrid's own, since the model takes its mass and permittivity from the study in r²SCAN.", "The remaining notes are on the crystal's structure and ground state.", "The gap in r²SCAN is typically 20 to 30% too narrow, by our tests."], "caution": "Some of these results are doubtful; see the notes after them.", "structure": {"cell": {"a": 5.671}, "sites": [["Ga", "3c", 0, 0.5, 0.5], ["Al", "1a", 0, 0, 0], ["As", "4e", 0.2498, 0.2498, 0.2498]], "relaxed_in": "r²SCAN", "starting_structure": "an ordered model of a disordered alloy, made by putting other elements into a structure from the Materials Project or the Crystallography Open Database and relaxing it with the learned potential PET-OMat"}, "values": {"host_band_gap_eV": 1.66, "stable_charges": [0, -1], "transition_levels": [{"charges": "0/-1", "above_valence_band_eV": 0.04, "below_conduction_band_eV": 1.62, "kind": "shallow acceptor"}]}, "ground_state": {"method": "r²SCAN", "program": "our DFT code", "energy_above_hull_meV_per_atom": 3, "magnetic_order": "none"}, "notes_on_the_results": {"notes": ["VASP then relaxed the perfect cell and two of the defect's structures in HSE06, on the same lattice. The perfect cell's atoms hardly moved. The valence-band top is the perfect cell's highest level, moved by r²SCAN's step from its k-point to the true top, and the gap of 1.7 eV is HSE06's by our DFT code.", "With r²SCAN, VASP also relaxed the states that are stable or nearly so in a larger supercell, of 96 atoms whose images lie 13.9 Å apart, and corrected them likewise. That changed their energies by +0.01 eV at −1. HSE06 wasn't run in that cell, and its energies at those charges are given the same changes.", "As the Fermi level rises through the gap, the defect's charge goes from 0 to −1. (0/−1) is shallow: no deeper state of its hole was found, and a hydrogen-like model with a calculated band mass of 0.5 free-electron masses binds it by roughly 0.043 eV. No positive state was found to be stable in the gap.", "Counting from the valence-band top, the study from r²SCAN's energies, in the same gap, has (0/−1) shallow, about 0.043 eV from the valence-band top by a hydrogen-like model.", "At a charge of −1, it has 4 As at 2.53 Å, where Al had 4 As at 2.45 Å.", "In HSE06 some of the charge is in a band at a charge of 0, so that state is left out.", "The defect's own relaxation in HSE06 gained 0.00 eV at −1.", "These further numbers aren't settled. A state at a charge of 0 isn't counted, since some of the charge is in a band. If it is counted, then by HSE06's own states, at 0 and −1, (0/−1) lies 0.18 eV inside the valence band. The energy of so spread a hole depends on the cell. At its one k-point, the perfect crystal's highest filled level lies 0.63 eV below the valence-band top, and the hole gains up to 0.12 eV by exchange with itself."]}, "run_times": {"this_property": ["Our DFT code, r²SCAN single point (8 atoms, 54 k-points): 5 s on 4 vCPUs (AMD EPYC).", "Our DFT code, HSE06 single point with band energies (8 atoms, 5×5×5 k-mesh, bands at 1 k-point): 34 s on 16 vCPUs (AMD EPYC).", "Our DFT code, r²SCAN single point with band energies (8 atoms, 5×5×5 k-mesh, bands at 4 k-points): 5 s on 4 vCPUs (AMD EPYC).", "Our DFT code, r²SCAN DFPT Γ-point phonons, permittivity and Born charges with their ground state (8 atoms, 128 k-points, 432-point k-mesh for the density and further k-points of its own for the field's response): 35 s on 16 vCPUs (AMD EPYC).", "pydefect, finite-size charge corrections, 7 runs: 2 s each on 4 vCPUs (AMD EPYC), summing to 14 s.", "Its runs, timed or not, include those on the perfect crystal, and the semilocal search for the defect's structures."]}}